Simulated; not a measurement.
{"formula": "Mg4Pd7Au", "space_group": "P-1", "property": "plasma frequency and Fermi velocity", "method": {"name": "r²SCAN", "program": "The DFT code and BoltzTraP2 26.3.1", "known_error": "In our tests on 28 metals, its plasma frequencies missed the measured ones by 13% in the median and were mostly too high, most of all in the magnets Fe and FeSn, at 1.7 and 2.6 times the measured."}, "notes": ["BoltzTraP2 interpolated the bands from 4786 irreducible k-points. The sums over the Fermi surface are at 300 K, without spin–orbit coupling. The plasma frequency is Drude's, unscreened. All electrons are taken to have one mean free path λ, which isn't calculated. Correlations that make electrons heavier are left out."], "values": {"plasma_frequency_eV": 5.2, "rms_fermi_velocity_1e5_m_per_s": 6.81, "resistivity_times_mean_free_path_1e-16_ohm_m2": 13.1, "lowest_plasma_frequency_eV": 4.57, "highest_plasma_frequency_eV": 5.71, "resistivity_times_mean_free_path_along_best_axis_1e-16_ohm_m2": 11.0, "resistivity_times_mean_free_path_along_worst_axis_1e-16_ohm_m2": 16.2}, "structure": {"cell": {"a": 4.99, "b": 5.523, "c": 7.313, "alpha": 77.94, "beta": 72.95, "gamma": 89.25}, "sites": [["Mg", "2i", 0.1869, 0.9338, 0.3205], ["Mg", "2i", 0.3162, 0.3412, 0.6776], ["Pd", "1a", 0, 0, 0], ["Pd", "2i", 0.1788, 0.4189, 0.3425], ["Pd", "2i", 0.3204, 0.8431, 0.6581], ["Pd", "2i", 0.4962, 0.7487, 1], ["Au", "1c", 0, 0.5, 0]], "relaxed_in": "r²SCAN", "starting_structure": "a calculated one from the Alexandria database"}, "ground_state": {"method": "r²SCAN", "program": "dft", "energy_above_hull_meV_per_atom": 79, "magnetic_order": "none"}, "notes_on_the_results": {"notes": ["The plasma frequency is 5.71 eV at 18° from a, 5.25 at 26° from the normal to the ac plane and 4.57 at 18° from [011], with a root mean square of 5.20. On their own k-mesh, these sums have 0.35 states per eV and atom at the Fermi level.", "The resistivity times λ is 11.0 × 10⁻¹⁶ Ω m² at 16° from a, 13.0 at 21° from the normal to the ac plane and 16.2 at 17° from c, with a harmonic mean of 13.1."]}, "run_times": {"this_property": ["r²SCAN single point with band energies, 12 runs (12 atoms, 240 k-points): from 20 s (bands at 626 k-points) to 42 s (bands at 320 k-points) on 16 vCPUs, summing to 5.1 min.", "BoltzTraP2, band interpolation and Boltzmann transport, 3 runs (12 atoms, 6 bands): from 6 s (212 irreducible k-points) to 21 s (1,651 irreducible k-points) on 4 vCPUs (Intel Xeon), summing to 36 s.", "BoltzTraP2, band interpolation and Boltzmann transport (12 atoms, 6 bands, 4,786 irreducible k-points): 45 s on 32 vCPUs (AMD EPYC).", "Together these used 1.8 vCPU-hours."]}}